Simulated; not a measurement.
{"formula": "CdNi2TeO6", "space_group": "R3", "property": "magnetic ground state among collinear orders", "method": {"name": "r²SCAN+U (U = 2.4 eV on Ni)", "program": "dft", "known_error": "On oxides and halides with a U in our tests, it told rightly whether a magnet has a net moment or is an antiferromagnet in 158 of 184, missed measured ordered moments by 0.3 μB on average, and gave an order to 10 of 11 that really have none. Its competing phases and elements may have used any of our builds. Put on one zero, their energies agreed within 0.13 meV per atom in nine of ten, but about one magnetic run in fifty ended in another state."}, "notes": ["The moments are spins alone, and a site's is that within a sphere whose radius is about 0.4 of its atom's shortest bond.", "A label such as Ni1 counts that element's sites, in the structure's order.", "The values with spin–orbit coupling rest on a further run, with no atom moved and the spins started along c. All the others leave it out.", "In our tests on oxides of divalent Mn or Ni, the gap in r²SCAN with a U was mostly too narrow, by up to 1.8 eV."], "caution": "Some of these results are doubtful; see the notes after them.", "structure": {"cell": {"a": 5.247, "c": 14.23}, "sites": [["Cd", "3a", 0, 0, 0], ["Ni", "3a", 0, 0, 0.2085], ["Ni", "3a", 0, 0, 0.7198], ["Te", "3a", 0, 0, 0.5203], ["O", "9b", 0.0176, 0.3385, 0.1212], ["O", "9b", 0.0691, 0.7016, 0.2766]], "relaxed_in": "r²SCAN+U (U = 2.4 eV on Ni)", "starting_structure": "a calculated one from the Alexandria database"}, "values": {"magnetic_order": "ferrimagnetic", "kind_of_order_is_decided_in_this_method": true, "net_moment_μB_per_formula_unit": 0.0, "site_moments_μB": {"Ni1": 1.68, "Ni2": -1.69}, "with_spin_orbit": {"sizes_of_spin_moments_μB": {"Ni": 1.68}}, "without_it_on_the_same_k_points": {"sizes_of_spin_moments_μB": {"Ni": 1.68}}, "list_of_orders": [{"order": "the ground state's order (spins opposed in all of the Ni1–Ni2 pairs at 3.75 Å and all at 3.95 Å)", "energy_meV_per_magnetic_atom": -27}, {"order": "spins opposed in none of the Ni1–Ni2 pairs at 3.75 Å and all at 3.95 Å", "energy_meV_per_magnetic_atom": -24}, {"order": "spins opposed in 2/3 of the Ni1–Ni2 pairs at 3.75 Å and 2/3 at 3.95 Å", "energy_meV_per_magnetic_atom": -18.3}, {"order": "spins opposed in 1/3 of the Ni1–Ni2 pairs at 3.75 Å and 2/3 at 3.95 Å", "energy_meV_per_magnetic_atom": -18.0}, {"order": "parallel spins", "energy_meV_per_magnetic_atom": 0}]}, "ground_state": {"method": "r²SCAN+U", "program": "dft", "energy_above_hull_meV_per_atom": 8}, "notes_on_the_results": {"notes": ["By their coarse meshes of k-points, the list's energies can be several meV off.", "Its opposed Ni moments are equal, as in an antiferromagnet, and it counts as ferrimagnetic only because no symmetry relates their sites. Spins are opposed in all of the Ni1–Ni2 pairs at 3.75 Å and in all at 3.95 Å. The pairs that O bridges at over 140° are Ni–O–Ni at 3.95 Å (142°), all opposed.", "This is the lowest state found from nine collinear starts. The list's distances and energies, per Ni, are from rougher runs with fewer k-points, on the structure relaxed from parallel spins. With the two compared states relaxed and with the full k-points, this state lies 29 meV per Ni below parallel spins. The list leaves out further states, from −10.6 up."]}}